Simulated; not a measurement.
{"formula": "Ag4ZnAl", "space_group": "Cmmm", "property": "orbital make-up of the electronic states", "method": {"name": "r²SCAN, with Löwdin's projections of the states", "program": "our DFT code", "known_error": "In our tests on 61 crystals, our DFT code and VASP agreed within 0.05 eV on a centre and 1 point on a share nine times in ten, but another choice of orbitals often changes a share by 10 to 60% of itself, and typically moves a centre by 0.1 eV, or by 0.3 for an early metal's d and 0.7 for a metal's p."}, "notes": ["Our DFT code projects the states on free atoms' orbitals, made orthogonal by Löwdin's method, and our own script averages over energy, so counts and shares are approximate.", "A shell's centre is the mean energy of the middle 80% of its filled states, over all its element's atoms, and its marks are the means around their 10% and 90% points. Its count includes its share of the bonds, so a formally empty shell has one too.", "In our tests against measurement (in arXiv:1505.05245 and arXiv:2007.11150), r²SCAN put the d states of Zn and Cd 1.6 to 3.2 eV too high.", "Energies are from the Fermi level, and states are counted down to −12 eV, or −17 for Zn 3d and Al 3p. A shell may have gaps between its marks, so its centre is a mean and needn't be a level. Weight in a distant band can pull a mark far out, and the centre too.", "Densities of states are of both spins, and are converged to about 5%, except beside narrow peaks and in dips. Those at the Fermi level are averaged over about 0.1 eV, so beside a steep edge they take in its tail."], "caution": "Some of these results are doubtful; see the notes after them.", "structure": {"cell": {"a": 4.479, "b": 9.696, "c": 4.48}, "sites": [["Ag", "4i", 0, 0.3435, 0], ["Ag", "4j", 0, 0.1575, 0.5], ["Zn", "2a", 0, 0, 0], ["Al", "2c", 0.5, 0, 0.5]], "relaxed_in": "r²SCAN", "starting_structure": "a calculated one from the Alexandria database"}, "values": {"filled_shells": {"Ag 4d": {"electrons_per_atom": 9.8, "centre_eV": -5.36, "lower_mark_eV": -6.7, "upper_mark_eV": -4.1}, "Zn 3d": {"electrons_per_atom": 10.0, "centre_eV": -7.91, "lower_mark_eV": -8.0, "upper_mark_eV": -6.9}, "Al 3p": {"electrons_per_atom": 2.9, "centre_eV": -3.63, "lower_mark_eV": -7.3, "upper_mark_eV": -0.6}}, "states_at_the_fermi_level_per_eV_per_atom": 0.24, "mean_states_per_eV_per_atom_in_ranges_from_the_fermi_level": {"−1.5 to 0 eV": 0.27, "−0.3 to 0 eV": 0.25, "0 to 0.3 eV": 0.24, "0 to 1.5 eV": 0.21}, "shares_at_the_fermi_level_percent": {"Al 3p": 31, "Ag 4d": 12, "the rest": 56}, "states_at_the_fermi_level_per_eV_per_atom_of_its_element": {"Ag 4d": 0.044, "Zn 3d": 0.005, "Al 3p": 0.45}}, "ground_state": {"method": "r²SCAN", "program": "our DFT code", "energy_above_hull_meV_per_atom": 21, "magnetic_order": "none"}, "notes_on_the_results": {"notes": ["Within 1.5 eV of the Fermi level the density of states, per eV and atom and averaged over about 0.1 eV, is highest (0.30) at −1.20 eV. Within 1.5 eV of the Fermi level it is lowest (0.17) at +1.30 eV.", "The rest of the states lies in shells that aren't named, such as most elements' outer s, or in no orbital, as between the atoms. At the Fermi level it is so large that the named shells are a poor description. Most metals' empty p shells aren't projected on, so their neighbours' counts and shares take in part of that weight."]}, "run_times": {"this_property": ["Our DFT code, r²SCAN single point with density of states (6 atoms, 648 k-points, 3,840-point k-mesh for the density of states): 21 s on 16 vCPUs (AMD EPYC)."]}}